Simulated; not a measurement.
{"formula": "C10H14B2Cl4MnN2O4", "space_group": "P-1", "property": "magnetocrystalline anisotropy and orbital moments", "method": {"name": "r²SCAN with spin–orbit coupling, in the projected form, by second variation", "program": "dft", "known_error": "On insulators with first-row d³ or high-spin d⁵ ions in our tests, it missed the measured anisotropy by up to 0.35 meV per magnetic atom. On eight of those in the DFT code, second variation missed by up to 0.13 meV, which was half of that crystal's measured value, and gave the wrong sign for one with a tiny anisotropy. r²SCAN has no unique form for spins that can tilt. On 60 random magnets with small cells, in the DFT code but with older PAW data and coarser k-meshes, the spin–orbit part in its multicollinear form, which we trust less, differed from the projected form's by a median of 21%, and had the other sign for 6. In the projected form, second variation came within 10% of self-consistent runs for 56 of the 58 of those that had both."}, "notes": ["These values belong to the calculated collinear order, which may well not be the real one, and another order would have others.", "In the calculated order, spins are opposed in half of the Mn–Mn pairs at 3.68 Å. The real crystal's pattern can be another.", "The anisotropy is for 0 K, and includes the dipolar energy. We haven't tested the orbital moments against measurements.", "An element's sites are numbered as they come in the structure.", "The remaining notes are on the crystal's structure and ground state.", "Without a U, the gap in r²SCAN+rVV10 of a compound with moments on an open d shell can be several times too narrow.", "r²SCAN+rVV10 can choose the wrong magnetic order, or give one to a crystal that really has none."], "structure": {"cell": {"a": 3.678, "b": 7.844, "c": 13.992, "alpha": 84.79, "beta": 81.95, "gamma": 79.9}, "sites": [["N", "2i", 0.4796, 0.3816, 0.7826], ["H", "2i", 0.0509, 0.0438, 0.309], ["H", "2i", 0.1118, 0.1102, 0.5451], ["H", "2i", 0.3057, 0.5137, 0.4508], ["H", "2i", 0.325, 0.2258, 0.2009], ["H", "2i", 0.4069, 0.2774, 0.827], ["H", "2i", 0.5075, 0.7559, 0.3369], ["H", "2i", 0.4759, 0.5213, 0.9006], ["Mn", "1a", 0, 0, 0], ["B", "2i", 0.1855, 0.1925, 0.4078], ["C", "2i", 0.303, 0.3469, 0.3361], ["C", "2i", 0.356, 0.499, 0.3738], ["C", "2i", 0.3605, 0.3386, 0.2357], ["C", "2i", 0.4639, 0.6345, 0.3131], ["C", "2i", 0.4725, 0.4767, 0.1774], ["O", "2i", 0.0682, 0.0524, 0.3782], ["O", "2i", 0.2005, 0.2055, 0.5029], ["Cl", "2i", 0.0913, 0.0398, 0.8148], ["Cl", "2i", 0.397, 0.2248, 0.0029]], "relaxed_in": "r²SCAN+rVV10", "starting_structure": "a measured one from the Crystallography Open Database"}, "values": {"anisotropy_constant_MJ_per_m3": 0.0057, "anisotropy_energy_meV_per_magnetic_atom": 0.014, "easy_axis": "[1 −0.78 −0.06]", "hard_axis": "[1 0.25 −0.15]", "direction_is_clear_of_the_known_error": false, "orbital_moments_μB": {"spins along [1 −0.78 −0.06]": {"Mn": 0.005}, "spins along [1 0.02 0.69]": {"Mn": 0.004}}}, "ground_state": {"method": "r²SCAN+rVV10", "program": "dft", "energy_above_hull_meV_per_atom": 183, "magnetic_order": "antiferromagnetic"}, "notes_on_the_results": {"notes": ["Spin–orbit coupling is added to the collinear state by second variation. In r²SCAN the spin moments within atomic spheres are Mn ±4.43; Cl2 ±0.06 and 0.00 μB. Without spin–orbit coupling, and on a rough k-mesh, the gap is about 1.3 eV.", "The easiest direction comes out as [1 −0.78 −0.06]. Spins along [1 0.02 0.69] cost 0.0139 meV per magnetic atom more, and along [1 0.25 −0.15], the hardest, 0.0208. The barrier between the first two is K = 0.0057 MJ/m³. K is less than semilocal functionals usually miss by in an insulator, so which direction is easier isn't settled.", "In meV per magnetic atom, the energy along [1 0.02 0.69] less that along [1 −0.78 −0.06] is made of +0.0159 from spin–orbit coupling in second variation and −0.0020 from the dipolar fields between the atoms (without a sample's shape). Half the change in each element's spin–orbit energy is N +0.0000, H +0.0000, Mn +0.0082, B +0.0000, C +0.0000, O −0.0001, Cl +0.0077. That splits what two elements cause together equally between them, and would add up to the first part if second order were exact.", "Orbital moments are means over a site's atoms, projected on orthogonalised (Löwdin) atomic orbitals, in second variation, and positive where parallel to the atom's spin.", "The dipolar part is summed over the spin density of the run without spin–orbit coupling. It leaves out each atom's field on itself, taking an atom to be all the points that lie nearest to it. With touching spheres as the atoms, it would be −0.0012 meV per magnetic atom, in place of −0.0020.", "In its projected form, r²SCAN sees the spin density only along the direction that is being tested, so a tilt of the spins away from that direction has no exchange field.", "The finest k-mesh has 64 points, with a smearing of 0.05 eV. The directions are compared by their free energies at that smearing. The PAW data and the cutoff, of 594 eV, are the defaults of the DFT code."]}, "run_times": {"this_property": ["r²SCAN single point (148 atoms, 8 k-points, spin-polarised): 33 s on 16 vCPUs (Intel Xeon).", "NumPy and SciPy, dipolar sum over the spin density: 1.7 min on 16 vCPUs (Intel Xeon).", "r²SCAN single point with force-theorem magnetic anisotropy, continued from the converged state, 2 runs (148 atoms, 8 k-points, spin-polarised): 2.2 min and 7.3 min (64-point k-mesh for the non-self-consistent bands) on 16 vCPUs (Intel Xeon).", "Together these used 3.1 vCPU-hours."]}}